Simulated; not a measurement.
{"formula": "MgCl2·6H2O", "space_group": "C2/m", "property": "relaxed structure and formation energy", "method": {"name": "r²SCAN+rVV10", "program": "dft", "known_error": "On molecular and organic crystals with hydrogen in our tests, none with a Hubbard U, it put 14 formation energies 0.1 eV per atom below their measured enthalpies, and made volumes 5% too small, on average. Its competing phases and elements may have used any of our builds. Put on one zero, their energies agreed within 0.13 meV per atom in nine of ten, but about one magnetic run in fifty ended in another state."}, "notes": ["A learned potential took the relaxation's first steps, and DFT finished it. No distortion of lower symmetry was looked for, except any that an order of spins or orbitals brings, so the crystal may be unstable against one.", "The hull is built from a list of measured and predicted phases of these elements, in the same method. Most of those were relaxed by a learned potential and then loosely by DFT, which in a few left the potential's cell as it was.", "The formation energy leaves out zero-point energy, which matters with so much hydrogen.", "The cohesive energy is relative to free atoms, and not to free molecules.", "A label such as O1 counts that element's sites, in the structure's order.", "The formation energy is relative to hcp Mg, O₂ molecules, H₂ molecules and Cl₂ molecules.", "Our list of phases has no other structure of this formula, so none was compared.", "In a crystal of molecules, the gap in r²SCAN+rVV10 was typically 35 to 45% narrower than by G₀W₀ in our tests."], "structure": {"cell": {"a": 9.791, "b": 6.789, "c": 6.079, "beta": 93.02}, "sites": [["Mg", "2a", 0, 0, 0], ["O", "4i", 0.201, 0, 0.1098], ["O", "8j", 0.0455, 0.2178, 0.78], ["H", "4i", 0.2395, 0, 0.2609], ["H", "4i", 0.2761, 0, 0.0128], ["H", "8j", 0.0232, 0.307, 0.2862], ["H", "8j", 0.1192, 0.2053, 0.6804], ["Cl", "4i", 0.3121, 0, 0.6065]], "relaxed_in": "r²SCAN+rVV10", "before_relaxation": {"source": "a measured one from the Crystallography Open Database", "space_group": "C2/m", "cell": {"a": 9.861, "b": 7.107, "c": 6.074, "beta": 93.76}, "sites": [["Mg", "2a", 0, 0, 0], ["O", "4i", 0.2019, 0, 0.1095], ["O", "8j", 0.0429, 0.2067, 0.7767], ["H", "4i", 0.2372, 0, 0.2583], ["H", "4i", 0.2693, 0, 0.0083], ["H", "8j", 0.0209, 0.2997, 0.2784], ["H", "8j", 0.1161, 0.1984, 0.6849], ["Cl", "4i", 0.3176, 0, 0.6122]]}}, "values": {"formation_energy_eV_per_atom": -1.277, "energy_above_hull_meV_per_atom": 1, "cohesive_energy_eV_per_atom": 3.64, "band_gap_eV": 5.54, "gap_is_direct": false, "least_direct_gap_eV": 5.56, "density_g_per_cm3": 1.67, "volume_Å3_per_atom": 9.61, "magnetic_order": "none", "dimensions_of_bonding": 0, "is_polar": false, "nearest_neighbours_Å": {"O–H": 0.97, "Mg–O": 2.04, "H–Cl": 2.15}, "neighbours": {"Mg": "6 O (2 at 2.04 and 4 at 2.06 Å) [MgO₆ octahedron]", "O1 and O2": "2 H at 0.97 to 0.98 Å (108° apart) and 1 Mg at 2.04 to 2.06 Å", "H1 and H3": "1 O at 0.97 to 0.98 Å, facing 1 Cl at 2.15 to 2.18 Å (O–H···Cl 173 to 176°)", "H2": "1 O at 0.97 Å, facing 1 Cl at 2.51 Å (O–H···Cl 139°)", "H4": "1 O at 0.97 Å, facing 1 Cl at 2.41 Å (O–H···Cl 142°)", "Cl": "3 H (2 at 2.15 and 1 at 2.18 Å)"}, "lowest_mixture_of_other_formulas": [{"formula": "MgCl2·9H2O", "space_group": "C2/c", "share_of_atoms": 0.571, "formation_energy_eV_per_atom": -1.22, "structure_is_by_analogy": true}, {"formula": "MgCl2·4H2O", "space_group": "Pbcn", "share_of_atoms": 0.429, "formation_energy_eV_per_atom": -1.354, "structure_is_from": "the Materials Project"}], "energy_above_that_mixture_meV_per_atom": 1}, "measured": ["Measured at an unlisted temperature: a = 9.861 Å, b = 7.107 Å, c = 6.074 Å and β = 93.76° (Agron and Busing, Acta Crystallographica C, 1985; COD 9011352). The relaxed volume is 5.0% smaller. In the measured cell, the relaxed fractional coordinates put every atom within 0.09 Å of its measured place.", "The measured enthalpy of formation is −1.233 eV per atom, at 298 K, taken here to be of the form with space group C2/m (quoted by Baranauskaite et al., Materials, 2021).", "A measured enthalpy of formation is usually for about 298 K, and from the elements in their standard states. It includes zero-point motion and the heat that the compound and its elements take up from 0 K, which a calculated formation energy leaves out.", "Measured: density 1569 kg/m³ (293 K).", "Measured: density 1.569 g/cm³ (bischofite).", "Measured: formation enthalpy -2499 kJ/mol for MgCl2(H2O)6 (bischofite, 298 K).", "Measured: volume 10.11 Å³/atom (diffraction)."], "notes_on_the_results": {"notes": ["The strongest bonds, judged by their lengths, form separate MgO₆H₁₂ groups and single Cl atoms, and the shortest contact between those is H–Cl at 2.15 Å. Between atoms other than H it is O–Cl at 3.12 Å.", "The relaxed crystal is itself among the listed phases, one from the Materials Project, and the Materials Project or the COD lists a sample in its space group.", "No moments survive from a start with parallel spins.", "The band gap is indirect, from the zone-boundary point k = (0, 0, 0.5) to Γ. The least direct gap lies at Γ. Here k is in the reciprocal axes of the conventional cell."]}, "run_times": {"relaxation_and_ground_state": ["r²SCAN+rVV10 single point (21 atoms, 48 k-points, spin-polarised): 4 s on 16 vCPUs (AMD EPYC).", "r²SCAN+rVV10 relaxation, 2 runs (21 atoms): 9 s (192 k-points, 2 steps) and 11 s (48 k-points, 9 steps) on 16 vCPUs (AMD EPYC).", "r²SCAN+rVV10 single point with band energies, 2 runs (21 atoms, 48 k-points): 5 s (bands at 20 k-points) and 7 s (bands at 99 k-points) on 16 vCPUs (AMD EPYC).", "Together these used 9.6 vCPU-minutes."]}}